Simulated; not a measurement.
{"formula": "Ta2O5", "space_group": "Pmma", "property": "electric field gradients and quadrupole couplings", "method": {"name": "r²SCAN", "program": "dft", "known_error": "In our tests on 74 crystals, 83 quadrupole couplings of various elements lay typically 10% from the measured ones, and within 25% four times in five, though small ones can be far off."}, "notes": ["The gradients are for atoms at rest. Vzz is the tensor's principal value of largest size. A coupling is the size of eQVzz/h, for the isotope's tabulated quadrupole moment Q (Stone, IAEA, INDC(NDS)-0833, 2021). A site's number counts its element's sites in the structure's order.", "Spin–orbit coupling is left out, which can move the gradients at and beside Ta. In our tests it moved some heavy elements' by next to nothing, and Bi's in Bi₂Se₃ by over half.", "The remaining notes are on the crystal's structure and ground state.", "The gap in r²SCAN is typically 20 to 30% too narrow, by our tests."], "caution": "Some of these results are doubtful; see the notes after them.", "structure": {"cell": {"a": 7.337, "b": 3.841, "c": 6.178}, "sites": [["Ta", "2a", 0, 0, 0], ["Ta", "2e", 0.25, 0, 0.4677], ["O", "2b", 0, 0.5, 0], ["O", "2e", 0.25, 0, 0.1238], ["O", "2f", 0.25, 0.5, 0.4335], ["O", "4i", 0.0644, 0, 0.6871]], "relaxed_in": "r²SCAN", "starting_structure": "a calculated one from the Materials Project"}, "values": {"sites": {"Ta1": {"Vzz_1e21_V_per_m2": -36.9, "asymmetry": 0.88, "isotope": "181Ta", "quadrupole_coupling_size_MHz": 2830, "highest_NQR_line_MHz": 555}, "Ta2": {"Vzz_1e21_V_per_m2": -52.0, "asymmetry": 0.86, "isotope": "181Ta", "quadrupole_coupling_size_MHz": 3990, "highest_NQR_line_MHz": 788}, "O1": {"Vzz_1e21_V_per_m2": -1.26, "asymmetry": 0.58, "Vzz_axis": "at 90° to its shortest bond (to Ta)", "isotope": "17O", "quadrupole_coupling_size_MHz": 0.781, "highest_NQR_line_MHz": 0.221}, "O2": {"Vzz_1e21_V_per_m2": -5.9, "asymmetry": 0.66, "Vzz_axis": "along b", "isotope": "17O", "quadrupole_coupling_size_MHz": 3.65, "highest_NQR_line_MHz": 1.02}, "O3": {"Vzz_1e21_V_per_m2": -2.39, "asymmetry": 0.31, "Vzz_axis": "along c", "isotope": "17O", "quadrupole_coupling_size_MHz": 1.48, "highest_NQR_line_MHz": 0.435}, "O4": {"Vzz_1e21_V_per_m2": -4.24, "asymmetry": 0.73, "Vzz_axis": "along b", "isotope": "17O", "quadrupole_coupling_size_MHz": 2.63, "highest_NQR_line_MHz": 0.727}}}, "ground_state": {"method": "r²SCAN", "program": "dft", "energy_above_hull_meV_per_atom": 43, "magnetic_order": "none"}, "notes_on_the_results": {"notes": ["By Löwdin's projections, O2's p orbital along the axis of Vzz holds 1.74 electrons, and the two across it 1.62 each on average; O3's p orbital along the axis of Vzz holds 1.68 electrons, and the two across it 1.63 each on average; O4's p orbital along the axis of Vzz holds 1.72 electrons, and the two across it 1.62 each on average. These counts move charge from anions to cations, so they compare only between sites with like neighbours, and to about 0.03 electron. In our tests an imbalance of under 0.2 electron followed the gradient poorly.", "Where the asymmetry is near 1, Vzz's sign and axis say little.", "The remaining notes are on the crystal's structure and ground state.", "The crystal lies 43 meV per atom above another structure of this formula, one built by analogy with a form of Nb₂O₅, in space group C2/c.", "Another structure of this formula, one from the Materials Project in space group C2/m, lies 29 meV per atom below the crystal."]}, "run_times": {"this_property": ["r²SCAN single point with electric field gradients (14 atoms, 224 k-points): 9 s on 4 vCPUs (AMD EPYC).", "r²SCAN single point (14 atoms, 224 k-points): 12 s on 4 vCPUs (AMD EPYC).", "Together these used 84 vCPU-seconds."]}}